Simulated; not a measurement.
{"material": "A free film of polar orthorhombic (Pca2₁) Hf0.5Zr0.5O2 with (011) faces, 8 layers of cations thick, in a 1×2 cell, at its crystal's own lattice, with 1 × (OH⁻ added on the polarisation's positive face and H⁺ added on its negative one) in the cell", "series": ["A free film of polar orthorhombic (Pca2₁) Hf0.5Zr0.5O2 with (011) faces, 8 layers of cations thick, in a 1×2 cell, at its crystal's own lattice. What changes is what cancels the polarisation's bound charge.", "A free film of a compound in the phase polar orthorhombic (Pca2₁) with (011) faces, 8 layers of cations thick, in a 1×2 cell, at its crystal's own lattice, with 1 × (OH⁻ added on the polarisation's positive face and H⁺ added on its negative one) in the cell. What changes is the compound.", "A free film of polar orthorhombic (Pca2₁) Hf0.5Zr0.5O2 with (011) faces, 8 layers of cations thick, in a 1×2 cell, at its crystal's own lattice, with n × (OH⁻ added on the polarisation's positive face and H⁺ added on its negative one) in the cell. What changes is the number n."], "method": "Plane-wave PAW DFT in VASP 6.6.1, with static nuclei and a 600 eV cutoff, on a neutral periodic film of Zr16Hf16O65H2 with 14 Å of vacuum and a dipole correction. It was cut from the crystal's r²SCAN+rVV10 structure (indexed on a cell of 5.248, 5.039 and 5.061 Å at 90.0°, 90.2° and 90.0°), with a face of 5.248 × 14.284 Å at 89.9°. Hf and Zr fill alternate planes, which cross the film. Energies are on a 2×1 k-mesh that is shifted off Γ. Levels are on a 2×1 one with Γ, which can miss a band's edge, and so are HSE06's energies, as differences from r²SCAN+rVV10's. One-shot HSE06 is HSE06's energy and levels on r²SCAN+rVV10's orbitals, without self-consistency. There is no vibrational energy, substrate or electrode. The learned potential PET-MAD, with an electrostatic term of ours, relaxed 1072 arrangements of a face on 2 cuts of the crystal, with the inside held, and then 64 whole films. It also relaxed 8 starts made from the forms that like films take at another thickness or strain, in a smaller cell or in a like compound, or from its own with Hf and Zr exchanged. This film comes from such a start. With steps from PET-MAD, r²SCAN+rVV10 relaxed 7 structures, and this is the lowest that keeps the phase. The others ended +0.00, +0.06, +0.07, +0.14, +0.20 and +0.20 eV from it. No larger cell was searched, and no other phase unless this film or a like one fell into it. Its cations were cut only as they can be in the face's smallest cell. Every atom was free, with no symmetry. The other functionals' values are single points on that structure and on its crystal's. By our own marks, a film keeps its phase if at most a twentieth of its middle layers' bonds break, as few are new, and as vectors they lie within 0.35 Å of the crystal's on average. A bond that moves by over 1.2 Å counts as broken.", "known_errors": ["We have no measured energy for this sort of ending.", "The crystals' ionisation energies in HSE06, one-shot or self-consistent, against 9 from photoemission on oxides and GaN: 7% off on average (our mark is 10%), and 3 are too large in size; the changes between them are 71% off (mark 50%), and 24 of 27 go the right way. This missed our marks.", "A search with twice the effort, from another seed, found a lower form, by over 0.02 J/m², in 3 of 34 films with an ending or moved ions that keep their phase. The largest gain was 0.09 J/m², or 8% of their mean surface energy.", "The records give the forms so found, but a film with no such start may have missed as much.", "With hydrogen on the faces, the levels depend on which of several nearly tied arrangements is lowest. In 33 of our first 94 watered films with several forms, those within 0.1 eV of each other differed by over 0.5 eV in the vacuum's step, and by up to 1.9 eV, or 30% of an ionisation energy.", "In PBEsol, Quantum ESPRESSO's energies for each area differ from VASP's by 1.1% on average, in 82 of our bare films.", "On average over the 306 of our bare Hf0.5Zr0.5O2 films that had both, one-shot HSE06 differs from self-consistent HSE06 by 0.2% in the energy for each area, +0.05 eV (+0.6%) in the ionisation energy and +0.13 eV (+2.4%) in the gap."], "doubts": ["Some of these results are doubtful; see the notes after them."], "thickness_at_the_crystal's_density_nm": 1.43, "r²SCAN+rVV10_phase": "Of the 162 bonds that its middle has as cut, it has broken 1, and it has made 3 new. As vectors they lie 0.18 Å from the crystal's. The coordination there is 6.6. So it keeps its phase.", "energies": {"about": "The film's energy over that of its crystal and the gases, for the area of its two faces, so it's their mean. The cell takes up 1 H2O, as free molecules at 0 K.", "excess_energy_J_per_m2": {"r²SCAN+rVV10": 1.68, "r²SCAN": 1.44, "PBEsol": 1.343, "LDA": 1.538, "one-shot HSE06": 1.324, "spread_as_percent_of_the_main_value": 21}, "the_compound's_usual_phase": "monoclinic (P2₁/c)", "the_film's_energy_over_that_phase's_crystal_and_the_gases_meV_per_cation": {"r²SCAN+rVV10": 530.0, "r²SCAN": 475.6, "PBEsol": 447.9, "LDA": 493.1, "one-shot HSE06": 453.3}, "its_own_crystal's_part_of_that_meV_per_cation": {"r²SCAN+rVV10": 38.7, "r²SCAN": 54.6, "PBEsol": 55.2, "LDA": 43.3, "one-shot HSE06": 66.1}, "energy_of_the_change_from_the_bare_film_eV": {"for": "each pair of charges", "r²SCAN+rVV10": -3.319, "r²SCAN": -3.16, "PBEsol": -2.896, "LDA": -3.18, "one-shot HSE06": -2.915, "methods_agree_on_the_sign": "yes"}}, "r²SCAN+rVV10_stress": {"about": "The film's stress beyond its crystal's, as the mean of its two faces. It's positive where a face would shrink, and x is along the cell's first axis.", "excess_stress_N_per_m": {"xx": -0.42, "yy": 3.64, "xy": -0.26}}, "r²SCAN+rVV10_polarisation": {"the_crystal's_bound_charge_by_formal_charges": "1.82 e on each face of the cell (39 μC/cm²), positive on the bottom", "opposite_charge_of_the_moved_ions_e": 1, "cations'_mean_shift_against_the_anions_along_x_y_and_the_normal_A": {"in_the_crystal": [0.016, 0.204, -0.203], "in_the_film's_middle": [0.02, 0.184, -0.127]}, "about_that_shift": "The film's is the crystal's, plus the mean change in each middle cation's offset from the centre of the 8 anions that are its nearest in the unstrained crystal.", "that_shift_in_the_middle_along_the_crystal's_as_percent_of_it": 77}, "levels_eV": {"the_top's_vacuum_over_the_bottom's": {"r²SCAN+rVV10": 0.11, "r²SCAN": 0.11, "PBEsol": 0.11, "LDA": 0.13}, "about_the_edges": "Against the vacuum beside each face. The film's own edges are its last filled and first empty levels, wherever in the film they lie. The crystal's edges are those of the bulk, placed by the mean potential at the middle layers' cations, so they leave out surface states and confinement.", "the_film's_own_edges": {"r²SCAN+rVV10": {"top": {"ionisation_energy": 5.87, "electron_affinity": 2.54}, "bottom": {"ionisation_energy": 5.76, "electron_affinity": 2.43}, "gap": 3.34}, "one-shot HSE06": {"top": {"ionisation_energy": 6.62, "electron_affinity": 2.08}, "bottom": {"ionisation_energy": 6.51, "electron_affinity": 1.97}, "gap": 4.54}}, "the_crystal's_edges": {"r²SCAN+rVV10": {"top": {"ionisation_energy": 6.69, "electron_affinity": 2.11}, "bottom": {"ionisation_energy": 6.58, "electron_affinity": 2.0}, "gap": 4.58}, "one-shot HSE06": {"top": {"ionisation_energy": 7.44, "electron_affinity": 1.64}, "bottom": {"ionisation_energy": 7.33, "electron_affinity": 1.53}, "gap": 5.8}}, "change_in_the_crystal's_ionisation_energy_from_the_bare_film_as_the_faces'_mean": {"r²SCAN+rVV10": 0.38, "one-shot HSE06": 0.38, "methods_agree_on_the_sign": "yes"}}, "r²SCAN+rVV10_structure": {"about": "Coordinations are Hoppe's effective ones, with their weighted bond lengths. An anion's charge is Bader's, with its hydrogens'. A face's anions are those down to 1.2 Å under its outer layer of cations.", "space_group_within_0.05_A": "P1", "its_cut_leaves_two_like_faces": false, "the_crystal": {"coordination": 6.8, "bond_A": 2.139, "bader_charge_e": 2.67, "anions": ["8 O on 3 cations at 2.11 Å, -1.33 e", "8 O on 4 cations at 2.18 Å, -1.34 e"]}, "layers_of_cations_from_the_top": {"coordination": [5.3, 6.5, 6.7, 6.6, 6.6, 6.3, 6.6, 5.7], "bond_A": [2.084, 2.136, 2.133, 2.13, 2.135, 2.122, 2.146, 2.1], "bader_charge_e": [2.61, 2.67, 2.67, 2.67, 2.67, 2.66, 2.65, 2.62]}, "spacings_between_them_A": [1.539, 1.942, 1.692, 1.899, 1.654, 2.107, 1.306], "their_changes_from_the_crystal's_percent": [-13.4, 8.3, -4.8, 5.9, -6.9, 17.4, -26.5], "each_face's_anions_and_any_foreign_ones_inside": {"top": ["3 O on 2 cations at 2.03 Å, -1.27 e", "6 O on 3 cations at 2.11 Å, -1.31 e", "1 OH on 2 cations at 2.21 Å, -0.71 e"], "bottom": ["1 O on 2 cations at 2.00 Å, -1.26 e", "7 O on 3 cations at 2.13 Å, -1.31 e", "1 O on 4 cations at 2.20 Å, -1.36 e", "1 OH on 1 cation at 1.94 Å, -0.64 e"]}, "cell_A": [[5.248, 0.0, 0.0], [0.036, 14.284, 0.0], [0.0, 0.0, 29.7]], "fractional_positions": {"H": "0.9909 0.9561 0.7648; 0.0513 0.9309 0.2352", "O": "0.3692 0.9877 0.7634; 0.3687 0.4912 0.7602; 0.2456 0.7557 0.7474; 0.2513 0.2487 0.7464; 0.8489 0.9469 0.7443; 0.8315 0.4384 0.7431; 0.7158 0.7358 0.7389; 0.7197 0.2276 0.7386; 0.1084 0.6133 0.7006; 0.1104 0.1080 0.7004; 0.2127 0.3754 0.6856; 0.2082 0.8788 0.6855; 0.6122 0.5804 0.6848; 0.6066 0.0726 0.6828; 0.7037 0.8629 0.6764; 0.7038 0.3529 0.6751; 0.3296 0.7363 0.6405; 0.3249 0.2324 0.6394; 0.8321 0.7088 0.6272; 0.8385 0.1976 0.6272; 0.2537 0.5037 0.6250; 0.2479 0.0029 0.6236; 0.7483 0.4848 0.6181; 0.7498 0.9840 0.6139; 0.1132 0.3623 0.5790; 0.1160 0.8633 0.5786; 0.6083 0.3226 0.5655; 0.2123 0.6300 0.5654; 0.2129 0.1251 0.5628; 0.6164 0.8313 0.5625; 0.7107 0.6120 0.5580; 0.7107 0.1086 0.5555; 0.3172 0.4859 0.5178; 0.3438 0.9843 0.5167; 0.8204 0.4555 0.5101; 0.2635 0.2481 0.5035; 0.2688 0.7564 0.5031; 0.8473 0.9587 0.5008; 0.7623 0.2351 0.4976; 0.7662 0.7387 0.4963; 0.1258 0.6149 0.4605; 0.1322 0.1127 0.4545; 0.2029 0.3737 0.4470; 0.6152 0.5762 0.4457; 0.2355 0.8789 0.4402; 0.7021 0.3624 0.4400; 0.6359 0.0850 0.4382; 0.7315 0.8602 0.4324; 0.8458 0.6943 0.3922; 0.3183 0.7316 0.3891; 0.3055 0.2385 0.3859; 0.8044 0.2321 0.3855; 0.8091 0.4872 0.3829; 0.3091 0.4901 0.3822; 0.2705 0.0077 0.3786; 0.7669 0.9864 0.3684; 0.1711 0.8646 0.3291; 0.6852 0.8029 0.3277; 0.7937 0.3623 0.3227; 0.2617 0.6117 0.3212; 0.2689 0.3650 0.3206; 0.7849 0.6003 0.3182; 0.7998 0.1288 0.3175; 0.2823 0.1281 0.3156; 0.9998 0.9794 0.2554", "Zr": "0.4295 0.6212 0.7394; 0.4378 0.1191 0.7384; 0.9401 0.4861 0.6853; 0.9470 0.9899 0.6758; 0.4441 0.3720 0.6226; 0.4482 0.8709 0.6208; 0.9533 0.2391 0.5629; 0.9516 0.7418 0.5619; 0.4599 0.6231 0.5023; 0.4652 0.1201 0.4992; 0.9645 0.4906 0.4486; 0.9683 0.9912 0.4338; 0.5394 0.3662 0.3741; 0.4799 0.8682 0.3733; 0.0151 0.7278 0.3339; 0.0461 0.2438 0.3311", "Hf": "0.4998 0.3635 0.7358; 0.4929 0.8638 0.7355; 0.9964 0.2475 0.6904; 0.9918 0.7508 0.6902; 0.5086 0.6175 0.6195; 0.5063 0.1167 0.6171; 0.0096 0.5025 0.5669; 0.0115 0.9998 0.5606; 0.5008 0.3654 0.5000; 0.5270 0.8672 0.4950; 0.0089 0.2514 0.4460; 0.0289 0.7533 0.4453; 0.5417 0.6091 0.3730; 0.5414 0.1163 0.3695; 0.0476 0.4896 0.3306; 0.0437 0.0113 0.3184"}}, "notes_on_the_results": {"doubts": ["By formal charges, the crystal's polarisation and any moved ions leave over 11 μC/cm² on each face. So its energy and stress include those of the field and the changed polarisation throughout it, and aren't its faces' own.", "The bare film that its change counts from is only metastable, 0.35 J/m² over one that has left the phase, in r²SCAN+rVV10."]}, "run_times": ["a crystal's r²SCAN+rVV10 relaxation in VASP, with steps from PET-MAD, 5 runs (12 to 24 atoms): 246 to 776 s each on 16 vCPUs (AMD EPYC, Intel Xeon).", "a search of the faces with the learned potential PET-MAD, 6 runs (48 to 99 atoms): 553 to 871 s each on 16 vCPUs (AMD EPYC, Intel Xeon).", "a film's r²SCAN+rVV10 relaxation in VASP, with steps from PET-MAD, 7 runs (99 atoms): 1,375 to 2,069 s each on 32 vCPUs (AMD EPYC, Intel Xeon).", "relaxations with the learned potential PET-MAD, 5 runs (48 to 99 atoms): 61 to 93 s each on 8 vCPUs (AMD EPYC, Intel Xeon).", "a film's single points in VASP, in r²SCAN+rVV10, r²SCAN, PBEsol and the LDA, with Bader's charges by critic2 (99 atoms): 2,985 s on 32 vCPUs (Intel Xeon).", "a film's one-shot HSE06 single point in VASP, after one in r²SCAN+rVV10 (99 atoms): 1,656 s on 32 vCPUs (AMD EPYC).", "a crystal's single points in VASP, in r²SCAN+rVV10, r²SCAN, PBEsol and the LDA, with Bader's charges by critic2, 3 runs (12 to 24 atoms): 169 to 322 s each on 16 vCPUs (AMD EPYC).", "a crystal's one-shot HSE06 single point in VASP, after one in r²SCAN+rVV10 (24 atoms): 302 s on 16 vCPUs (AMD EPYC).", "a crystal's one-shot HSE06 single point in VASP, after one in r²SCAN+rVV10, 3 runs (12 atoms): 174 to 210 s each on 8 vCPUs (AMD EPYC).", "a film's r²SCAN+rVV10 relaxation in VASP, with steps from PET-MAD, 6 runs (48 atoms): 423 to 2,193 s each on 16 vCPUs (AMD EPYC, Intel Xeon).", "a film's single points in VASP, in r²SCAN+rVV10, r²SCAN, PBEsol and the LDA, with Bader's charges by critic2 (48 atoms): 595 s on 16 vCPUs (Intel Xeon).", "a film's one-shot HSE06 single point in VASP, after one in r²SCAN+rVV10 (48 atoms): 780 s on 16 vCPUs (AMD EPYC).", "a film's HSE06 single point in VASP, after one in r²SCAN+rVV10 (48 atoms): 4,811 s on 32 vCPUs (AMD EPYC).", "a crystal's single points in VASP, in r²SCAN+rVV10, r²SCAN, PBEsol and the LDA, with Bader's charges by critic2 (12 atoms): 135 s on 8 vCPUs (AMD EPYC).", "a crystal's HSE06 single point in VASP, after one in r²SCAN+rVV10 (12 atoms): 1,441 s on 32 vCPUs (AMD EPYC).", "a molecule's r²SCAN+rVV10 relaxation in VASP, and its single points in the other functionals (3 atoms): 457 s on 16 vCPUs (AMD EPYC)."]}